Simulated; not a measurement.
{"formula": "KHoIn2I6", "space_group": "R3", "property": "Bader charges", "method": {"name": "r²SCAN+rVV10, with Bader's analysis of the density", "program": "our DFT code", "known_error": "In our tests on ten compounds of lanthanides with 4f in the core, our DFT code's charge on the lanthanide was 0.03 to 0.08 e higher than VASP's, and no other element's differed by more."}, "notes": ["A Bader charge is not an oxidation state: in a salt it's usually smaller, and in an alloy it also counts how the atoms share the space.", "Our own script averages the atoms' charges, and gives any maximum of the density on a bond between two like atoms of a non-metal or metalloid to those atoms.", "The values leave out spin–orbit coupling.", "The remaining notes are on the crystal's structure and ground state.", "Ho is calculated as trivalent, with its 4f electrons held in the core, so their moment and levels are left out. Its PAW file is pslibrary's, regenerated with an added f projector that was set by agreement with VASP.", "The gap in r²SCAN+rVV10 is usually too narrow, but the 4f levels that are left out, above all Pr's and Tb's, can really lie inside a wide gap, and make the real one narrower still.", "The ground state's values with spin–orbit coupling are our DFT code's without it, plus the changes that VASP finds in r²SCAN, since our DFT code can't add it with our PAW files that hold 4f electrons in the core."], "structure": {"cell": {"a": 8.576, "c": 20.777}, "sites": [["K", "3a", 0, 0, 0], ["Ho", "3a", 0, 0, 0.4876], ["In", "3a", 0, 0, 0.2792], ["In", "3a", 0, 0, 0.7969], ["I", "9b", 0.0198, 0.4012, 0.2327], ["I", "9b", 0.0573, 0.6707, 0.0646]], "relaxed_in": "r²SCAN+rVV10", "starting_structure": "a calculated one from the Alexandria database"}, "values": {"mean_charges_e": {"K": 0.83, "Ho": 1.91, "In": 0.66, "I": -0.68}, "mean_basin_volumes_Å3": {"K": 22.2, "Ho": 16.9, "In": 34.1, "I": 53.4}}, "ground_state": {"method": "r²SCAN+rVV10", "program": "our DFT code", "energy_above_hull_meV_per_atom": 54, "magnetic_order_without_4f_moments": "none"}, "notes_on_the_results": {"notes": ["The basins leave out 3% of the cell, where the density is under 0.001 electrons per bohr³."]}, "run_times": {"this_property": ["Our DFT code, r²SCAN+rVV10 single point with Bader charges (10 atoms, 98 k-points): 28 s on 4 vCPUs (AMD EPYC)."]}}